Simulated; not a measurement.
{"formula": "Rh6ZnP4", "space_group": "P-6m2", "property": "optical response and colour of a metal", "method": {"name": "r²SCAN", "program": "dft", "known_error": "In our tests on 21 metals, its reflectance near 633 nm missed the measured one by 4 percentage points in the median, but by 19 to 28 in copper, TiN and AuAl₂, and in an earlier test by 38 in VN."}, "notes": ["The spectrum is that of independent particles, without local fields or spin–orbit coupling. The free electrons' damping isn't calculated, but taken as 0.1 eV. The transitions between bands are smeared by 0.1 eV, and their lifetimes, which would smooth peaks and dips, are left out.", "A reflectance is a flat surface's at normal incidence, and the colour is that of its mirror reflection in daylight. They and ε are means over polarisations. The film is free-standing and has that mean ε, and the sunlight is AM1.5G. The sphere is far smaller than the wavelength, and a value for a range is a mean over photon energy.", "The lowest plasmon is taken as the first energy at which ε₁ rises through zero with an ε₂ under 2, or under 5 if that zero is sharp. The strongest peak of energy loss can lie far higher. Over 8 eV ε₁ often grazes zero, so the plasmon can be many eV wide, and another zero could have counted. Its energy hasn't been tested against measurement."], "values": {"unscreened_plasma_energy_of_free_electrons_eV": 2.97, "least_unscreened_plasma_energy_over_polarisations_eV": 2.63, "polarisation_of_plasmon_and_onset": "along c", "lowest_plasmon_eV": 21.09, "interband_onset_eV": null, "reflectance_percent": {"450 nm": 48, "550 nm": 46, "633 nm": 46, "650 nm": 46}, "permittivity_at_633_nm": {"ε1": 7.6, "ε2": 18}, "interband_ε2": {"0.5 eV": 42, "0.75 eV": 24, "1 eV": 23, "1.25 eV": 25, "1.5 eV": 24, "2 eV": 18, "3 eV": 17, "5 eV": 11}, "colour_CIELAB": {"L*": 74, "a*": 1, "b*": -2, "C*": 2}, "sunlight_absorbed_by_an_opaque_piece_percent": 49, "daylight_through_a_10_nm_film_percent": 25, "width_of_hyperbolic_range_eV": 0.0, "absorption_of_a_small_sphere_in_water_um2_per_um3": {"400 to 700 nm": 11, "700 to 1350 nm": 5.1}, "mean_interband_ε2_from_800_to_2500_nm": 26}, "structure": {"cell": {"a": 7.127, "c": 3.395}, "sites": [["Rh", "3j", 0.5328, 0.4672, 0], ["Rh", "3k", 0.1779, 0.8221, 0.5], ["Zn", "1a", 0, 0, 0], ["P", "1c", "1/3", "2/3", 0], ["P", "3k", 0.8102, 0.1898, 0.5]], "relaxed_in": "r²SCAN", "starting_structure": "a calculated one from the Alexandria database"}, "ground_state": {"method": "r²SCAN", "program": "dft", "energy_above_hull_meV_per_atom": 73, "magnetic_order": "none"}, "notes_on_the_results": {"notes": ["The free electrons' plasma energy is 2.97 eV (2.6 across c and 3.6 along c). The plasmon is given for light polarised along c, where the crystal conducts best. That polarisation's ε₁ first rises through zero at 1.07 eV, but with an ε₂ of 17 that is too damped to count as a plasmon. The lowest zero that is sharp, or has little loss, is the plasmon at 21.09 eV.", "For light polarised along c, the ε₂ of the transitions between bands is already over 1 at 0.3 eV, the lowest energy that is looked at, so no onset is given. A clear window, in which it stays under 1 just above the plasmon, is looked for only where the plasmon lies under 5 eV.", "At 633 nm, depending on the polarisation, it reflects 49% across c and 41% along c, a contrast of 8 points.", "The absorption of a small sphere of it in water has no strong, clear peak between 0.5 and 5 eV, but rises to 43 μm² per μm³ by 5 eV. The sphere's plasmon needs ε₁ near −3.5 and a small ε₂.", "From 7.08 eV to 7.85 eV, ε₁ is negative for one polarisation and positive for another, and that is the widest of several such stretches. But to count as hyperbolic it has to be larger in size than ε₂ in both, and no such range is 0.05 eV wide. Within that stretch it comes nearest at 7.50 eV, where ε is 0.79 + 6.6i across c and −0.83 + 6.6i along c."]}, "run_times": {"this_property": ["r²SCAN single point with independent-particle optics (11 atoms, 468 k-points, 145 bands, k·p interpolation between the k-points): 2.3 min on 4 vCPUs (AMD EPYC)."]}}